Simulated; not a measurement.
{"formula": "V12MoAu3", "space_group": "Pmmm", "property": "relaxed structure and formation energy", "method": {"name": "r²SCAN", "program": "our DFT code", "known_error": "On magnetic metals in our tests, it missed measured formation enthalpies by 0.08 eV per atom and volumes by 2% on average. Its competing phases and elements may have used any of our builds. Put on one zero, their energies agreed within 0.13 meV per atom in nine of ten, but about one magnetic run in fifty ended in another state."}, "notes": ["A learned potential took the relaxation's first steps, and DFT finished it. No distortion of lower symmetry was looked for, except any that an order of spins or orbitals brings, so the crystal may be unstable against one.", "The values with spin–orbit coupling rest on a further run, with no atom moved and the spins started along c. All the others leave it out. In our tests on six compounds, our DFT code and VASP differed by 0.01 eV per atom on average in the coupling's effect on the formation energy.", "The hull is built from a list of measured and predicted phases of these elements, in the same method. Most of those were relaxed by a learned potential and then loosely by DFT, which in a few left the potential's cell as it was.", "In our tests the cohesive energies of 22 transition metals missed by 0.4 eV per atom on average, and a compound carries its elements' errors in proportion.", "The states at the Fermi level are averaged over about 0.1 eV.", "A label such as V1 counts that element's sites, in the structure's order.", "The formation energy is relative to bcc V, bcc Mo and fcc Au.", "Our list of phases has no other structure of this formula, so none was compared.", "r²SCAN can give a metal moments that are too large, or that the real one lacks, and can choose the wrong order."], "caution": "Some of these results are doubtful; see the notes after them.", "structure": {"cell": {"a": 4.853, "b": 4.853, "c": 9.692}, "sites": [["V", "2m", 0, 0.2562, 0], ["V", "2n", 0, 0.2493, 0.5], ["V", "2s", 0.5, 0, 0.1238], ["V", "2s", 0.5, 0, 0.3751], ["V", "4x", 0.2547, 0.5, 0.2445], ["Mo", "1f", 0.5, 0.5, 0], ["Au", "1h", 0.5, 0.5, 0.5], ["Au", "2q", 0, 0, 0.2485]], "relaxed_in": "r²SCAN", "before_relaxation": {"source": "a calculated one from the Alexandria database", "space_group": "Pmmm", "cell": {"a": 4.875, "b": 4.878, "c": 9.711}, "sites": [["V", "2m", 0, 0.2558, 0], ["V", "2n", 0, 0.2485, 0.5], ["V", "2s", 0.5, 0, 0.1246], ["V", "2s", 0.5, 0, 0.3771], ["V", "4x", 0.2536, 0.5, 0.2449], ["Mo", "1f", 0.5, 0.5, 0], ["Au", "1h", 0.5, 0.5, 0.5], ["Au", "2q", 0, 0, 0.2501]]}}, "values": {"formation_energy_eV_per_atom": -0.09, "energy_above_hull_meV_per_atom": 22, "cohesive_energy_eV_per_atom": 4.59, "band_gap_eV": 0.0, "states_at_fermi_level_per_eV_per_atom": 1.09, "unenhanced_sommerfeld_coefficient_mJ_per_K2_per_mol_of_atoms": 2.56, "density_g_per_cm3": 9.44, "volume_Å3_per_atom": 14.27, "magnetic_order": "antiferromagnetic", "kind_of_order_is_decided_in_this_method": true, "net_moment_μB_per_formula_unit": 0.0, "formation_energy_with_spin_orbit_eV_per_atom": -0.12, "band_gap_with_spin_orbit_eV": 0.0, "states_at_fermi_level_with_spin_orbit_per_eV_per_atom": 1.09, "dimensions_of_bonding": 3, "is_polar": false, "nearest_neighbours_Å": {"V–V": 2.37, "V–Mo": 2.65, "V–Au": 2.71}, "neighbours": {"V1 and V3": "10 V (2 at 2.37 to 2.49 and 8 at 2.92 to 2.98 Å), 2 Mo at 2.70 to 2.71 Å and 2 Au at 2.71 Å", "V2 and V4": "10 V (2 at 2.42 to 2.44 and 8 at 2.97 to 3.02 Å) and 4 Au at 2.71 to 2.72 Å", "V5": "10 V (2 at 2.38 to 2.47 and 8 at 2.92 to 3.02 Å), 1 Mo at 2.65 Å and 3 Au (2 at 2.72 and 1 at 2.75 Å)", "Mo": "12 V (4 at 2.65, 4 at 2.70 and 4 at 2.71 Å) [icosahedron]", "Au1 and Au2": "12 V at 2.71 to 2.75 Å [icosahedron]"}, "lowest_mixture_of_other_formulas": [{"formula": "V3Au", "space_group": "Pm-3n", "share_of_atoms": 0.711, "formation_energy_eV_per_atom": -0.121, "structure_is_from": "the Materials Project"}, {"formula": "V14MoAu", "space_group": "P4/mmm", "share_of_atoms": 0.158, "formation_energy_eV_per_atom": -0.066, "structure_is_by_analogy": true}, {"formula": "V3Mo2", "space_group": "R-3m", "share_of_atoms": 0.132, "formation_energy_eV_per_atom": -0.121, "structure_is_by_analogy": true}], "energy_above_that_mixture_meV_per_atom": 22}, "notes_on_the_results": {"notes": ["In its magnetic order, a distortion shifts atoms by up to 0.01 Å, which is averaged out in the structure that is given."]}, "run_times": {"relaxation_and_ground_state": ["The learned potential PET-OMat, first guess at the structure, which DFT may not use (16 atoms): 13 s on 4 vCPUs (AMD EPYC).", "Our DFT code, r²SCAN single point, 3 runs (16 atoms): from 18 s (144 k-points, light settings) to 45 s (48 k-points, spin-polarised) on 4 vCPUs, summing to 84 s.", "Our DFT code, r²SCAN single point, 22 runs (spin-polarised): from 9 s (16 atoms, 144 k-points, light settings) to 1.9 min (32 atoms, 72 k-points, light settings) on 16 vCPUs, summing to 10 min.", "Our DFT code, r²SCAN relaxation, 3 runs (16 atoms, 180 k-points, spin-polarised): from 26 s (6 steps) to 74 s (5 steps) on 16 vCPUs (AMD EPYC), summing to 2.2 min.", "Our DFT code, r²SCAN single point with band energies (16 atoms, 384 k-points, bands at 289 k-points, spin-polarised): 2.0 min on 16 vCPUs (AMD EPYC).", "Our DFT code, r²SCAN single point with density of states (16 atoms, 72 k-points, 576-point k-mesh for the density of states, spin-polarised): 40 s on 16 vCPUs (AMD EPYC).", "Our DFT code, r²SCAN+SOC single point with density of states (16 atoms, 72 k-points, 576-point k-mesh for the density of states): 8.8 min on 16 vCPUs (Intel Xeon).", "Together these used 6.4 vCPU-hours."]}}